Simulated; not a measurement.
{"formula": "Th2Ta6O19", "space_group": "P6_3/mcm", "property": "refractive index and optical absorption", "method": {"name": "r²SCAN by independent particles, moved to HSE06's gap, without excitons, local fields, phonons or spin–orbit coupling", "program": "dft", "known_error": "In our tests on 54 crystals with direct gaps over 1.2 eV, it missed the refractive index measured below the gap by 3% on average, while Abbe numbers were about a quarter too high, and absorption near the edge was often only half the measured."}, "notes": ["The onsets share the error of HSE06's gap. In our tests on 35 oxides of early transition metals to which it gave over 4 eV, HSE06's gap was always wider than the measured one, mostly an edge of absorption, by 1.0 eV on average.", "The remaining notes are on the crystal's structure and ground state.", "In a wide-gap oxide of Ti, V, Nb, Ta, Mo or W, the gap in r²SCAN is typically 0 to 15% below the measured edge of absorption, by our tests."], "caution": "Some of these results are doubtful; see the notes after them.", "values": {"refractive_index_at_long_wavelengths": 2.13, "electronic_permittivity": 4.55, "refractive_index_at_589_nm": 2.19, "refractive_index_at_589_nm_by_polarisation": {"across c": 2.17, "along c": 2.21}, "birefringence_at_long_wavelengths": 0.039, "birefringence_at_589_nm": 0.043, "abbe_number": 30, "onset_of_direct_absorption_at_1_per_μm_eV": 5.07, "onset_above_band_gap_eV": 0.25, "onset_of_direct_absorption_at_10_per_μm_eV": 5.45, "direct_absorption_at_589_nm_per_μm": 0, "efficiency_of_an_ideal_solar_cell_0.5_μm_thick_by_direct_absorption_percent": 0.0}, "structure": {"cell": {"a": 6.378, "c": 20.058}, "sites": [["Th", "4d", "1/3", "2/3", 0], ["Ta", "12k", 0.3479, 0, 0.1567], ["O", "6g", 0.4068, 0, 0.25], ["O", "8h", "1/3", "2/3", 0.1458], ["O", "12k", 0.2376, 0, 0.6572], ["O", "12k", 0.3787, 0, 0.0577]], "relaxed_in": "r²SCAN", "starting_structure": "a calculated one from the Materials Project"}, "ground_state": {"method": "r²SCAN", "program": "dft", "energy_above_hull_meV_per_atom": 33, "magnetic_order": "none"}, "notes_on_the_results": {"notes": ["Every transition is moved up by 1.04 eV, which makes the least direct gap 4.98 eV, as in HSE06. The band gap in HSE06 is 4.82 eV, and without phonons nothing is absorbed between the two.", "The transition across r²SCAN's least direct gap, at M, is forbidden or nearly so: its Kane energy 2|p|²/m is under 0.01 eV. The first transition at that point whose mean Kane energy is 1 eV or more lies 0.67 eV higher.", "The polarisations' onsets lie close together: their spread, from where one reaches 1 per μm to where all do, is 0.02 eV.", "Up to 12 eV, the mean ε₂, smoothed by 0.1 eV, has peaks of 6.9 at 6.5 eV and 4.4 at 11.3 eV.", "Spin–orbit coupling, which is left out, narrows the least direct gap by 0.10 eV, and may move the onsets by as much."]}, "run_times": {"this_property": ["HSE06 single point with band energies (54 atoms, 9 k-points, bands at 5 k-points): 40 s on 32 vCPUs (AMD EPYC).", "r²SCAN single point with independent-particle optics (54 atoms, 50 k-points, 478 bands, k·p interpolation between the k-points): 1.9 min on 16 vCPUs (AMD EPYC).", "r²SCAN single point with independent-particle optics (54 atoms, 50 k-points, 1 k-point for the optics, 198 empty bands): 63 s on 16 vCPUs (AMD EPYC).", "Together these used 69 vCPU-minutes."]}}